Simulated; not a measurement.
{"formula": "LuNi2Ge2", "space_group": "I4/mmm", "property": "phonon-limited electrical resistivity", "method": {"name": "Harmonic phonons and their coupling to the electrons by linear response in r²SCAN, without spin–orbit coupling, and then the Boltzmann equation, whose result our own script scales to the converged plasma energy", "program": "dft", "known_error": "In our tests it gave 0.35 to 1.6 times the measured resistivities of 37 compounds, and typically 0.85 times."}, "notes": ["The mesh of phonons stands for a supercell 11 Å wide. The electrons' smearing of 0.4 eV, with which the phonons were calculated, can hide a weak charge-density wave. For the sums over the Fermi surface, the phonons and their coupling were interpolated onto a much denser mesh.", "The resistivity that is given without an axis is the inverse of the conductivity's mean over directions, the mean free path is a mean too, and the plasma energy a root mean square.", "In our tests on 20 superconductors, λ in r²SCAN was typically 1.5 times the value inferred from experiment."], "caution": "Some of these results are doubtful; see the notes after them.", "values": {"resistivity_300K_microohm_cm": 23, "resistivity_by_axis_300K_microohm_cm": {"a": 30, "c": 16}, "resistivity_rise_300K_percent_per_K": 0.35, "resistivity_77K_microohm_cm": 4.3, "resistivity_of_8nm_wire_along_best_of_three_axes_300K_microohm_cm": 23, "current_weighted_mean_free_path_300K_nm": 5.5, "drude_lifetime_300K_fs": 8.4, "electronic_thermal_conductivity_by_wiedemann_franz_300K_W_per_m_K": 32, "plasma_energy_eV": 5.0, "plasma_energy_by_axis_eV": {"a": 4.5, "c": 5.9}, "root_mean_square_fermi_speed_1e6_m_per_s": 0.51, "states_of_both_spins_at_fermi_level_per_eV_per_atom": 0.58, "electron_phonon_coupling_lambda": 0.47, "transport_electron_phonon_coupling": 0.52, "phonon_energy_below_which_half_of_the_transport_coupling_lies_meV": 10, "phonon_energy_below_which_half_of_the_resistivity_at_77K_lies_meV": 9.7}, "structure": {"cell": {"a": 3.99, "c": 9.678}, "sites": [["Lu", "2a", 0, 0, 0], ["Ni", "4d", 0, 0.5, 0.25], ["Ge", "4e", 0, 0, 0.3727]], "relaxed_in": "r²SCAN", "starting_structure": "a calculated one from the Materials Project"}, "ground_state": {"method": "r²SCAN", "program": "dft", "energy_above_hull_meV_per_atom": 0, "magnetic_order": "none"}, "notes_on_the_results": {"notes": ["In μΩ cm, the resistivity is 1207 times the transport coupling, λ_tr, over the square of the plasma energy in eV, times 0.97 for how fully 300 K excites the phonons, and times 0.95 for the rest: the current favours the states that scatter least, and the bands change within kT of the Fermi level. The rise with temperature and the value at 77 K are by Ziman's formula, which at 77 K lay 10 to 80% above the full Boltzmann equation in our tests.", "The wire is a square one along c, the best of three directions at right angles, whose walls scatter every electron diffusely. Wires in other directions may differ: in our two tests on cubic metals, they gave up to 7% more in NiAl, and about twice as much in ReO₃.", "The mean free path isn't scaled to the converged plasma energy, and its convergence with the mesh for the Fermi surface wasn't checked. With an eighth of the points on the mesh for the Fermi surface, the resistivity comes out within 1%, and the wire's differs by under 1%. The full mesh's density of states is within 3% of the converged one. The phonons' own mesh wasn't refined. At q = (0.5, 0, 0.5) in the reciprocal axes of the cell that is given, where a distortion would double the primitive cell, the phonons are merely interpolated, so an instability there could be missed."]}, "run_times": {"this_property": ["r²SCAN single point, 2 runs (5 atoms): 7 s (128 k-points) and 16 s (1,125 k-points) on 4 vCPUs (Intel Xeon).", "r²SCAN relaxation (5 atoms, 512 k-points, 2 steps): 13 s on 4 vCPUs (Intel Xeon).", "r²SCAN DFPT electron–phonon coupling with its ground state, Boltzmann resistivity and Eliashberg equations (5 atoms, 432 k-points, 16-point q-mesh, 8,192-point fine k- and q-mesh): 88 min on 16 vCPUs (Intel Xeon).", "Together these used 23 vCPU-hours."]}}